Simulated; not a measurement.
{"material": "amorphous SiO₂/largely crystalline HfO₂ with an oxide layer of Ca, at 3.6×10¹⁴ cations/cm²", "family": "thinner and thicker dipole layers between amorphous silica and largely crystalline hafnia", "design": {"dopant": "Ca", "codopant": null, "share": 50, "cations": 4}, "added_cations_1e14_per_cm2": {"Ca": 3.63}, "method": "Learned potentials made this structure. NEP89 quenched the two films, and PET-MAD relaxed them, and then, with every mass set to 25 u, melted the middle of the stack at 5000 K, held it at 3200 K for 4.5 ps, cooled it to 1400 K in 9 ps and then to 100 K, and relaxed it. r²SCAN at 500 eV (PAW, Γ point, dipole correction) then relaxed it for up to 12 steps, towards 0.12 eV/Å. Atoms tagged 0 stayed where the potentials put them, and those tagged 2 moved as one body. The undoped stacks' and crystalline oxides' values were calculated beforehand in the DFT code, with the same PAW files. A threshold shift is the vacuum step of a blank, which is the same stack with a layer of HfO₂, less this stack's. The blank's layer has as many cations as this one. What HSE06 adds to the blank is taken from a blank with eight. No cell was tested for whether bonds still join the silica to the hafnia.", "check_against_measurements": "At this dose the method failed its check. With La, Al and Y, mean shifts from the blank were 0.165 V off, where predicting no shift gives 0.166, though the three came out in the measured order. From the stack with no layer, which wasn't the check's zero, they were 0.05 V off. The measured values were interpolated or scaled from other doses, and the other elements and quantities are unchecked at this one. No measured shift was compared for Ca.", "limits": "There is no silicon channel, gate metal or fixed charge, and the layer was put at the interface by hand. The potentials have no explicit long-range electrostatics. PET-MAD's energies favour large dipoles more than r²SCAN's do, so it probably exaggerates differences between layers. The slab's free faces can set its gap. The melt's height is fixed by an assumed volume for each oxide, which the added thickness mostly repeats.", "note": "This is one small glass. Its step scatters from glass to glass by 0.6 to 1.2 V, depending on the layer, so only the mean of many is a prediction. A state's shares are as the DFT code divides it among the atoms, and another division would give other shares.", "zero_of_the_shifts": "The blank only adds HfO₂ to HfO₂, which should shift nothing, yet its vacuum step lies 0.21 ± 0.05 V from that of the stack with no layer, for an unknown cause. So the zero of these shifts is unsure by about that much, and those from the blank were mostly more negative than the measured ones.", "threshold_shift_of_all_cells_V": {"mean": -0.455, "standard_error": 0.08, "cells": 128, "mean_from_the_stack_with_no_layer": -0.241}, "r2SCAN": {"vacuum_step_hafnia_less_silica_eV": 0.246, "slab_gap_eV": 3.898, "highest_filled_state_shares": {"Si": 0.0, "O": 0.95, "Hf": 0.05, "Ca": 0.0}, "lowest_empty_state_shares": {"Si": 0.18, "O": 0.69, "Hf": 0.03, "Ca": 0.1}, "threshold_shift_V": -0.848, "largest_force_left_eV_per_angstrom": 0.224, "dopants": {"Ca": {"effective_coordination_number": 4.4, "oxygen_bond_angstrom": 2.315, "share_of_its_oxygens_on_Si": 0.5, "share_of_its_oxygens_on_Hf": 0.56}}, "Si_O_Si_bridges": 46, "oxygens_on_one_Si": 4, "O_O_bonds": 0}, "structure_from_the_learned_potentials": {"cell_angstrom": [10.5, 10.5, 28.0], "elements": "Si Si O O O O O Si O O Si O O O Si O O O Si O O Si Si O O O O Si O O O O Si O Si O Si O Si O O O O O Si O Si Si Si O O Si Si O O O O O O Si O O O O O Si O Si Si O Si O O O O Hf O Hf Hf Hf O O O O O O Hf Hf Hf O O O Hf Hf Hf O O O O O Hf O O O O Hf Hf O O Hf O Hf O O O Hf Hf O O O Hf Hf O O Hf O Hf Hf O Hf O Hf O O O O O O O O O O O O Ca O Ca O O Ca O Ca", "tags": "00011101010000001100100100011011000111101101111110000000010110110001011022212212211211211212211211212222111122221212121212111122212211111111222211111111", "positions_angstrom": [[7.484, 8.54, 6.399], [7.099, 0.85, 6.387], [1.597, 6.34, 6.056], [5.517, 0.176, 12.024], [5.506, 4.529, 12.311], [8.178, 0.176, 11.827], [4.735, 9.194, 9.065], [1.817, 9.41, 11.757], [6.748, 2.186, 5.521], [9.952, 1.982, 11.444], [2.865, 2.581, 6.524], [6.34, 3.605, 7.631], [8.898, 7.745, 6.445], [1.711, 3.65, 6.087], [1.023, 4.974, 6.698], [5.766, 0.5, 7.287], [3.433, 6.268, 11.951], [8.114, 4.451, 12.377], [5.43, 6.338, 6.162], [4.28, 2.982, 5.884], [6.77, 2.421, 11.301], [6.027, 9.98, 8.537], [9.657, 0.68, 8.217], [3.068, 3.971, 12.878], [5.428, 6.012, 7.777], [2.886, 7.628, 8.013], [1.308, 4.886, 8.3], [3.987, 4.716, 11.788], [1.203, 6.49, 10.555], [9.919, 5.189, 6.506], [6.696, 0.326, 9.712], [1.027, 5.527, 13.011], [6.574, 5.019, 8.414], [10.076, 2.051, 9.012], [5.82, 3.424, 6.09], [1.632, 2.87, 10.365], [6.788, 0.809, 11.241], [4.171, 1.786, 13.574], [1.801, 6.548, 12.027], [6.456, 7.503, 5.733], [3.867, 1.666, 10.684], [10.075, 4.504, 10.103], [7.07, 8.876, 7.947], [1.77, 8.048, 12.67], [6.895, 4.059, 11.48], [6.652, 4.749, 10.002], [1.969, 4.52, 13.975], [4.122, 1.009, 12.191], [9.623, 0.372, 11.129], [3.097, 2.569, 8.123], [2.08, 8.963, 5.927], [1.762, 10.338, 6.758], [2.645, 7.499, 6.409], [8.332, 1.097, 7.407], [2.472, 10.2, 8.201], [7.482, 9.965, 5.587], [10.321, 6.966, 8.457], [2.43, 8.9, 10.368], [4.007, 6.961, 5.719], [0.436, 5.723, 9.384], [2.813, 10.498, 12.406], [2.395, 1.121, 6.003], [9.547, 10.283, 9.588], [3.804, 4.205, 10.253], [0.201, 0.15, 7.087], [9.241, 6.435, 7.336], [7.943, 5.784, 8.027], [0.038, 2.939, 10.237], [3.154, 8.936, 8.935], [0.327, 10.026, 11.821], [3.119, 2.794, 9.755], [5.884, 4.93, 5.435], [5.61, 4.163, 20.549], [5.613, 7.663, 20.542], [8.138, 0.67, 20.743], [0.156, 7.669, 18.415], [8.135, 7.668, 20.74], [4.354, 0.663, 22.126], [5.376, 0.666, 18.407], [9.604, 4.165, 22.138], [2.884, 7.66, 20.733], [3.963, 0.818, 16.877], [4.116, 3.874, 16.715], [0.363, 0.676, 20.545], [1.586, 4.124, 17.076], [1.505, 5.929, 18.875], [4.355, 4.161, 22.132], [8.019, 2.32, 16.983], [2.778, 9.429, 17.079], [5.644, 2.415, 22.506], [9.475, 5.917, 18.736], [0.36, 4.163, 20.555], [9.604, 7.666, 22.127], [8.059, 5.94, 17.305], [0.081, 4.174, 18.405], [3.204, 2.409, 22.561], [9.228, 7.669, 16.88], [6.766, 2.442, 18.755], [0.396, 9.418, 22.489], [9.262, 4.318, 16.713], [1.772, 9.414, 21.022], [0.362, 7.662, 20.544], [2.888, 0.666, 20.736], [3.205, 9.411, 22.547], [9.488, 9.416, 18.736], [0.109, 0.678, 18.377], [5.424, 4.133, 18.383], [6.711, 4.325, 16.83], [8.454, 5.921, 22.56], [9.607, 0.667, 22.13], [5.615, 0.673, 20.547], [1.768, 2.413, 21.035], [6.761, 5.91, 18.893], [5.643, 9.414, 22.494], [4.241, 2.429, 18.868], [7.02, 5.916, 21.031], [2.82, 2.436, 17.47], [8.135, 4.166, 20.752], [1.484, 0.842, 16.858], [3.205, 5.916, 22.558], [5.354, 7.634, 18.341], [7.022, 9.418, 21.03], [1.469, 2.391, 18.969], [1.5, 9.46, 18.799], [8.053, 9.393, 17.328], [6.738, 0.569, 16.932], [4.353, 7.66, 22.121], [1.768, 5.91, 21.034], [8.457, 9.417, 22.558], [2.723, 5.88, 17.143], [0.394, 5.918, 22.506], [7.02, 2.417, 21.037], [1.546, 7.605, 16.952], [9.221, 0.556, 16.811], [6.773, 9.389, 18.906], [4.286, 9.382, 18.515], [4.24, 5.856, 18.508], [6.766, 7.662, 16.901], [4.02, 7.605, 16.668], [7.696, 2.56, 15.036], [8.456, 2.416, 22.565], [5.644, 5.915, 22.498], [0.396, 2.413, 22.509], [2.884, 4.162, 20.749], [9.319, 3.672, 14.067], [2.702, 9.51, 15.104], [2.15, 1.044, 14.553], [1.122, 3.251, 14.428], [9.507, 2.435, 18.486], [3.56, 7.694, 14.454], [2.696, 5.582, 14.984], [5.568, 3.213, 14.818]]}, "structure_after_r2SCAN": {"cell_angstrom": [10.5, 10.5, 28.0], "elements": "Si Si O O O O O Si O O Si O O O Si O O O Si O O Si Si O O O O Si O O O O Si O Si O Si O Si O O O O O Si O Si Si Si O O Si Si O O O O O O Si O O O O O Si O Si Si O Si O O O O Hf O Hf Hf Hf O O O O O O Hf Hf Hf O O O Hf Hf Hf O O O O O Hf O O O O Hf Hf O O Hf O Hf O O O Hf Hf O O O Hf Hf O O Hf O Hf Hf O Hf O Hf O O O O O O O O O O O O Ca O Ca O O Ca O Ca", "tags": "00011101010000001100100100011011000111101101111110000000010110110001011022212212211211211212211211212222111122221212121212111122212211111111222211111111", "positions_angstrom": [[7.484, 8.54, 6.399], [7.099, 0.85, 6.387], [1.597, 6.34, 6.056], [5.525, 0.1, 11.972], [5.564, 4.519, 12.324], [8.176, 0.136, 11.811], [4.735, 9.194, 9.065], [1.782, 9.302, 11.741], [6.748, 2.186, 5.521], [9.942, 1.939, 11.431], [2.865, 2.581, 6.524], [6.34, 3.605, 7.631], [8.898, 7.745, 6.445], [1.711, 3.65, 6.087], [1.023, 4.974, 6.698], [5.766, 0.5, 7.287], [3.446, 6.215, 11.856], [8.182, 4.394, 12.308], [5.43, 6.338, 6.162], [4.28, 2.982, 5.884], [6.737, 2.392, 11.275], [6.027, 9.98, 8.537], [9.657, 0.68, 8.217], [3.236, 4.087, 13.155], [5.428, 6.012, 7.777], [2.886, 7.628, 8.013], [1.308, 4.886, 8.3], [4.029, 4.674, 11.864], [1.242, 6.497, 10.453], [9.919, 5.189, 6.506], [6.716, 0.329, 9.69], [1.028, 5.314, 12.736], [6.574, 5.019, 8.414], [10.076, 2.051, 9.012], [5.82, 3.424, 6.09], [1.614, 2.856, 10.377], [6.792, 0.783, 11.233], [4.057, 1.737, 13.392], [1.816, 6.449, 11.924], [6.456, 7.503, 5.733], [3.786, 1.464, 10.568], [10.055, 4.492, 10.076], [7.07, 8.876, 7.947], [1.695, 7.921, 12.605], [6.923, 4.023, 11.47], [6.648, 4.726, 9.991], [1.847, 4.527, 13.949], [4.093, 0.864, 12.087], [9.622, 0.34, 11.119], [3.097, 2.569, 8.123], [2.08, 8.963, 5.927], [1.762, 10.338, 6.758], [2.645, 7.499, 6.409], [8.332, 1.097, 7.407], [2.472, 10.2, 8.201], [7.482, 9.965, 5.587], [10.321, 6.966, 8.457], [2.401, 8.846, 10.337], [4.007, 6.961, 5.719], [0.417, 5.704, 9.368], [2.874, 10.285, 12.389], [2.395, 1.121, 6.003], [9.542, 10.264, 9.568], [3.825, 4.048, 10.374], [0.201, 0.15, 7.087], [9.241, 6.435, 7.336], [7.943, 5.784, 8.027], [0.017, 2.93, 10.256], [3.154, 8.936, 8.935], [0.33, 9.989, 11.79], [3.096, 2.711, 9.767], [5.884, 4.93, 5.435], [4.86, 4.235, 20.36], [4.863, 7.736, 20.354], [7.388, 0.742, 20.554], [-0.587, 7.755, 18.256], [7.385, 7.74, 20.551], [3.604, 0.736, 21.938], [4.636, 0.749, 18.214], [8.854, 4.238, 21.95], [2.134, 7.732, 20.545], [3.286, 0.924, 16.6], [3.52, 3.869, 16.502], [-0.387, 0.748, 20.356], [0.948, 4.248, 16.904], [0.757, 6.022, 18.7], [3.605, 4.234, 21.943], [7.306, 2.299, 16.828], [2.043, 9.492, 16.939], [4.894, 2.488, 22.317], [8.729, 5.994, 18.591], [-0.391, 4.236, 20.366], [8.854, 7.739, 21.938], [7.383, 6.018, 17.117], [-0.6, 4.291, 18.204], [2.454, 2.482, 22.372], [8.521, 7.753, 16.706], [6.029, 2.474, 18.588], [-0.355, 9.49, 22.3], [8.739, 4.587, 16.438], [1.022, 9.486, 20.833], [-0.388, 7.734, 20.356], [2.138, 0.739, 20.547], [2.455, 9.484, 22.358], [8.742, 9.491, 18.578], [-0.586, 0.749, 18.194], [4.728, 4.186, 18.192], [6.124, 4.319, 16.686], [7.704, 5.994, 22.371], [8.857, 0.74, 21.941], [4.864, 0.746, 20.358], [1.018, 2.486, 20.846], [6.031, 5.988, 18.686], [4.893, 9.487, 22.305], [3.492, 2.487, 18.674], [6.27, 5.988, 20.843], [2.109, 2.524, 17.25], [7.385, 4.239, 20.563], [0.817, 0.857, 16.694], [2.455, 5.989, 22.369], [4.667, 7.711, 18.195], [6.272, 9.49, 20.842], [0.732, 2.472, 18.751], [0.747, 9.532, 18.634], [7.349, 9.448, 17.15], [6.026, 0.639, 16.727], [3.602, 7.733, 21.933], [1.017, 5.983, 20.845], [7.706, 9.489, 22.369], [2.025, 6.024, 17.024], [-0.356, 5.99, 22.317], [6.27, 2.49, 20.848], [0.828, 7.708, 16.802], [8.533, 0.582, 16.639], [6.029, 9.45, 18.699], [3.543, 9.496, 18.35], [3.531, 5.897, 18.351], [6.038, 7.722, 16.689], [3.324, 7.699, 16.611], [7.248, 2.648, 14.892], [7.706, 2.488, 22.377], [4.893, 5.987, 22.31], [-0.354, 2.486, 22.32], [2.134, 4.235, 20.56], [9.068, 3.735, 14.254], [2.134, 9.48, 14.956], [2.079, 1.049, 14.434], [1.05, 3.217, 14.372], [8.797, 2.553, 18.214], [3.317, 7.809, 14.445], [2.253, 5.761, 14.91], [5.104, 3.331, 14.696]]}, "run_times": ["melt and quench of 2 cells with the learned potential PET-MAD, 64 runs (152 atoms): 1,801 to 5,402 s each on 4 vCPUs (AMD EPYC, Intel Xeon).", "r²SCAN relaxation, 128 runs (152 atoms): 85 to 883 s each on 16 vCPUs (AMD EPYC, Intel Xeon).", "HSE06 single point, 4 runs (152 atoms): 352 to 643 s each on 16 vCPUs (AMD EPYC, Intel Xeon)."]}